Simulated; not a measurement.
{"formula": "CePO4", "space_group": "P2_1/c", "property": "the elastic constants, and the bulk, shear and Young's moduli", "method": {"name": "small strains, starting from the crystal as relaxed in r²SCAN", "program": "our DFT code", "run_in": "r²SCAN", "as_run": ["Our DFT code strained the relaxed crystal, in r²SCAN."], "in_general": "The cell is strained slightly along each independent direction, its atoms are relaxed, and the elastic constants are read from the stresses, in the ground state's own method and magnetic order. The moduli are Hill's means for a dense polycrystal at 0 K. They say how a perfect crystal gives at first, and nothing of when it yields or breaks. Our DFT code, VASP or ABINIT gives the forces and stresses, and our own scripts fit the constants to them. Outside our DFT code they also relax the atoms, and they correct VASP's stress for its cutoff."}, "notes": ["Our DFT code strained the relaxed crystal, in r²SCAN."], "caution": "Some of these results are doubtful; see the notes after them.", "structure": {"cell": {"a": 6.475, "b": 7.045, "c": 8.216, "beta": 126.25}, "sites": [["Ce", "4e", 0.1841, 0.1593, 0.2848], ["P", "4e", 0.3069, 0.6632, 0.1946], ["O", "4e", 0.1157, 0.669, 0.6172], ["O", "4e", 0.1925, 0.5064, 0.2495], ["O", "4e", 0.3319, 0.6058, 0.026], ["O", "4e", 0.4185, 0.2141, 0.1284]], "relaxed_in": "r²SCAN", "starting_structure": "a measured one from the Crystallography Open Database"}, "values": {"bulk_modulus_in_GPa": null, "shear_modulus_in_GPa": null, "Young's_modulus_in_GPa": null}, "notes_on_the_results": {"notes": ["Stiffness: no reliable result. The energy jumps in a strained cell, as it does where the electrons end in another state, so the stresses give no reliable elastic constants.", "A linear fit to the stresses all the same gives, in GPa, C₁₁ = 256, C₁₂ = 74.4, C₁₃ = 73.0, C₂₂ = 209, C₂₃ = 74.6, C₃₃ = 185, C₄₄ = 51.2, C₅₅ = 52.1, C₆₆ = 53.6, C₁₅ = 2.9, C₂₅ = −16.3, C₃₅ = −18.8, C₄₆ = −12.5 (atoms relaxed under strains of about 1%, x along a and y in the plane of a and b). Hill's mean of those gives a bulk modulus of 119 GPa and a shear modulus of 57.6 GPa. These numbers may be far off, and don't count as results."]}, "run_times": {"this_calculation": ["Our DFT code, r²SCAN relaxation in a fixed cell for the elastic constants, 5 runs (24 atoms, 180 k-points, spin-polarised, 6 steps): 6.8 to 11 min each on 16 vCPUs, summing to 44 min.", "Our DFT code, r²SCAN relaxation in a fixed cell for the elastic constants, 4 runs (24 atoms, 180 k-points, spin-polarised): from 11 min (6 steps) to 23 min (7 steps) on 32 vCPUs (AMD EPYC), summing to 60 min.", "Our DFT code, r²SCAN relaxation in a fixed cell for the elastic constants, with its SCF unconverged, 4 runs (24 atoms, 180 k-points, spin-polarised): 3.0 to 7.5 min each on 16 vCPUs, summing to 20 min.", "Together these used 49 vCPU-hours."]}}